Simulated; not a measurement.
{"formula": "Na2PbGeBr6", "space_group": "R3", "property": "refractive index and optical absorption", "method": {"name": "r²SCAN with spin–orbit coupling, by independent particles, with the shift that would give HSE06's gap without the coupling, and without excitons, local fields or phonons", "program": "dft", "known_error": "In our tests it missed 15 measured gaps of compounds of Tl, Pb or Bi by 0.4 eV on average, mostly too low, and eight refractive indices were 4% too high."}, "notes": ["Each transition is smeared by 0.1 eV, which limits how well an onset is placed.", "If this is a halide perovskite, its gap with the coupling is far too narrow: in our tests by 0.5 eV with germanium, and in static cubic cells by 1.1 to 2.1 with tin and 1.5 with lead.", "The remaining notes are on the crystal's structure and ground state.", "Without spin–orbit coupling, the gap in r²SCAN+rVV10 of a halide of Tl or Pb is typically about 10% too narrow.", "With spin–orbit coupling a gap in r²SCAN+rVV10 is usually too narrow, so it needn't be nearer the real one than the gap without."], "values": {"refractive_index_at_long_wavelengths": 2.15, "electronic_permittivity": 4.64, "refractive_index_at_589_nm": 2.34, "birefringence_at_long_wavelengths": 0.01, "birefringence_at_589_nm": 0.007, "abbe_number": null, "onset_of_direct_absorption_at_1_per_μm_eV": 2.41, "onset_above_band_gap_eV": 0.08, "onset_of_direct_absorption_at_10_per_μm_eV": 3.11, "direct_absorption_at_589_nm_per_μm": 0, "efficiency_of_an_ideal_solar_cell_0.5_μm_thick_by_direct_absorption_percent": 13.3}, "structure": {"cell": {"a": 7.317, "c": 19.854}, "sites": [["Na", "3a", 0, 0, 0], ["Na", "3a", 0, 0, 0.4928], ["Pb", "3a", 0, 0, 0.1905], ["Ge", "3a", 0, 0, 0.6848], ["Br", "9b", 0.01, 0.7073, 0.5975], ["Br", "9b", 0.0221, 0.341, 0.7599]], "relaxed_in": "r²SCAN+rVV10", "starting_structure": "a calculated one from the Alexandria database"}, "ground_state": {"method": "r²SCAN+rVV10", "program": "dft", "energy_above_hull_meV_per_atom": 35, "magnetic_order": "none"}, "notes_on_the_results": {"notes": ["Every transition is moved up by 0.39 eV, which without the coupling would make the least direct gap 3.02 eV, as in HSE06. The coupling narrows r²SCAN's least direct gap by 0.66 eV, to 1.97 eV, which the shift makes 2.36 eV. It narrows r²SCAN's band gap by 0.65 eV, and the same change turns the 2.98 eV in HSE06 into 2.33 eV.", "The polarisations' onsets lie close together: their spread, from where one reaches 1 per μm to where all do, is 0.07 eV.", "Up to 9 eV, the mean ε₂, smoothed by 0.1 eV, has peaks of 6.4 at 4.7 eV and 5.0 at 5.6 eV.", "The mean index rises by 0.1941 from 656 to 486 nm, for an Abbe number of 6.9, which doesn't count, since the crystal absorbs at or near those wavelengths.", "Sunlight (AM1.5G) offers 8.5 mA/cm² above the band gap of 2.33 eV, of which a film 500 nm thick on a mirror, with no reflection at its front, absorbs 7.1. With only the radiative loss of a perfect absorber with that gap, a film's efficiency would be 13.3%.", "Without the coupling, by the same functional and shift, absorption would reach 1 per μm at 3.02 eV, which is 0.04 eV above its band gap of 2.98 eV; the spread between polarisations would be 0.18 eV; the index at 589 nm would be 2.25; the Abbe number would be 10.1; a film's efficiency would be 4.1%."]}, "run_times": {"this_property": ["r²SCAN single point, 2 runs (10 atoms): 8 s (50 k-points) and 19 s (5×5×5 k-mesh) on 4 vCPUs (Intel Xeon).", "r²SCAN single point with band energies, 2 runs (10 atoms, 50 k-points): 9 s (bands at 25 k-points) and 19 s (bands at 41 k-points) on 4 vCPUs.", "HSE06 single point with band energies (10 atoms, 50 k-points, bands at 2 k-points): 57 s on 16 vCPUs (Intel Xeon).", "r²SCAN+SOC single point with band energies (10 atoms, 50 k-points, with a search for the band edges over many further k-points): 11 s on 16 vCPUs (Intel Xeon).", "r²SCAN+SOC single point with independent-particle optics (10 atoms, 4×4×4 k-mesh, 12×12×12 k-mesh for the optics, 196 bands): 4.4 min on 16 vCPUs (Intel Xeon).", "r²SCAN single point with independent-particle optics (10 atoms, 4×4×4 k-mesh, 12×12×12 k-mesh for the optics, 98 bands): 1.7 min on 16 vCPUs (Intel Xeon).", "r²SCAN single point with independent-particle optics (10 atoms, 4×4×4 k-mesh, 98 bands, k·p interpolation between the k-points): 45 s on 4 vCPUs (AMD EPYC).", "Together these used 2.0 vCPU-hours."]}}